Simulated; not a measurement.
{"formula": "CsLaSiS4", "space_group": "P2_1/m", "property": "Bader charges", "method": {"name": "r²SCAN+rVV10, with Bader's analysis of the density", "program": "our DFT code", "known_error": "In our tests on over 100 crystals, our DFT code's and VASP's mean charges of an element differed by 0.01 e in the median, and by about 0.3 e at most, in perchlorates, where our DFT code's match a calculation with all the electrons."}, "notes": ["A Bader charge is not an oxidation state: in a salt it's usually smaller, and in an alloy it also counts how the atoms share the space.", "Our own script averages the atoms' charges, and gives any maximum of the density on a bond between two like atoms of a non-metal or metalloid to those atoms.", "The remaining notes are on the crystal's structure and ground state.", "The gap in r²SCAN+rVV10 is typically 20 to 30% too narrow, by our tests."], "values": {"mean_charges_e": {"Cs": 0.84, "La": 1.96, "Si": 2.7, "S": -1.37}, "mean_basin_volumes_Å3": {"Cs": 38.1, "La": 21.0, "Si": 5.4, "S": 32.3}}, "structure": {"cell": {"a": 6.483, "b": 6.702, "c": 9.454, "beta": 109.4}, "sites": [["Cs", "2e", 0.2159, 0.25, 0.4323], ["La", "2e", 0.2681, 0.25, 0.9552], ["Si", "2e", 0.6979, 0.25, 0.8219], ["S", "2e", 0.8885, 0.25, 0.0542], ["S", "2e", 0.8917, 0.25, 0.6831], ["S", "4f", 0.4854, -0.0006, 0.7856]], "relaxed_in": "r²SCAN+rVV10", "starting_structure": "a calculated one from the Alexandria database"}, "ground_state": {"method": "r²SCAN+rVV10", "program": "our DFT code", "energy_above_hull_meV_per_atom": 0, "magnetic_order": "none"}, "run_times": {"this_property": ["Our DFT code, r²SCAN+rVV10 single point with Bader charges (14 atoms, 96 k-points): 13 s on 16 vCPUs (AMD EPYC)."]}}